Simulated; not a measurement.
{"formula": "LaErTe3", "space_group": "Cmcm", "property": "electric field gradients and quadrupole couplings", "method": {"name": "r²SCAN+rVV10", "program": "our DFT code", "known_error": "In our tests on 74 crystals, 83 quadrupole couplings of various elements lay typically 10% from the measured ones, and within 25% four times in five, though small ones can be far off."}, "notes": ["The gradients are for atoms at rest. Vzz is the tensor's principal value of largest size. A coupling is the size of eQVzz/h, for the isotope's tabulated quadrupole moment Q (Stone, IAEA, INDC(NDS)-0833, 2021). A site's number counts its element's sites in the structure's order.", "Spin–orbit coupling is left out, which can move the gradients at and beside Te. In our tests it moved some heavy elements' by next to nothing, and Bi's in Bi₂Se₃ by over half.", "Any hyperfine field from the 4f moments of Er is left out.", "The remaining notes are on the crystal's structure and ground state.", "Er is calculated as trivalent, with its 4f electrons held in the core, so their moment and levels are left out. Its PAW file is pslibrary's, regenerated with an added f projector that was set by agreement with VASP.", "Without spin–orbit coupling, a narrow gap in r²SCAN+rVV10 of a compound of Sb, Te, Hg or Tl can be too wide as well as too narrow.", "With spin–orbit coupling a gap in r²SCAN+rVV10 is usually too narrow, so it needn't be nearer the real one than the gap without.", "The ground state's values with spin–orbit coupling are our DFT code's without it, plus the changes that VASP finds in r²SCAN, since our DFT code can't add it with our PAW files that hold 4f electrons in the core."], "caution": "The crystal's structure or ground state is in some doubt; see the notes after the results.", "values": {"sites": {"La": {"Vzz_1e21_V_per_m2": -5.99, "asymmetry": 0.54, "Vzz_axis": "along a", "isotope": "139La", "quadrupole_coupling_size_MHz": 29.8, "highest_NQR_line_MHz": 6.2}, "Er": {"Vzz_1e21_V_per_m2": null}, "Te1": {"Vzz_1e21_V_per_m2": 5.85, "asymmetry": 0.34}, "Te2": {"Vzz_1e21_V_per_m2": -5.93, "asymmetry": 0.11}}}, "structure": {"cell": {"a": 4.342, "b": 14.11, "c": 10.791}, "sites": [["La", "4c", 0, 0.2504, 0.25], ["Er", "4a", 0, 0, 0], ["Te", "4c", 0, 0.9157, 0.25], ["Te", "8f", 0, 0.356, 0.5609]], "relaxed_in": "r²SCAN+rVV10", "starting_structure": "a calculated one from the Alexandria database"}, "ground_state": {"method": "r²SCAN+rVV10", "program": "our DFT code", "energy_above_hull_meV_per_atom": 2, "magnetic_order_without_4f_moments": "none"}, "notes_on_the_results": {"notes": ["In 10²¹ V/m², Vzz comes out as −6.46 (asymmetry 0.00) at Er. That isn't given as a value, since the 4f electrons are frozen as a round shell, which leaves out their own gradient.", "The remaining notes are on the crystal's structure and ground state.", "The ground state's band edges weren't searched for again with spin–orbit coupling, so its gap with that may be too wide."]}, "run_times": {"this_property": ["Our DFT code, r²SCAN+rVV10 single point with electric field gradients (10 atoms, 144 k-points): 17 s on 4 vCPUs (AMD EPYC)."]}}